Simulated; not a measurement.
{"subject": "Segregation of Mn in place of Ni to the coincidence interface of NiAl(110) with two sheets of graphene", "series": ["Guests in place of Ni at the coincidence interface of NiAl(110) with two sheets of graphene, in which the guest changes", "Mn in place of Ni at the interfaces of NiAl (CsCl type), in which the other material or the faces that meet changes"], "method": "Plane-wave PAW r²SCAN+rVV10, at a cutoff of 480 eV, with no spin–orbit coupling, zero-point energy or entropy. The periodic cell has 188 sites and one guest for every 1.04 nm² of the interface, 8.6 Å from its images. Its size is fixed, and its second interface, whose atoms are held, is 13.7 Å away across the NiAl. The learned potential PET-OMAT proposed forms at the interface from 84 starts. r²SCAN+rVV10 relaxed 8 of those forms, mostly the likeliest to be lowest. The perfect crystal, in a cell of 128 sites, was searched likewise. Throughout, the perfect crystal included, the guest replaces one Ni atom. It may prefer another sort of site, which isn't compared here. A guest beside a vacancy wasn't tried, and a large one may lie lower there. Nor was it tried on the sites of the C or inside that, where it may lie lower. Relaxations ran to 0.015 eV/Å, looser than the program's default, on 5 k-points with a Gaussian smearing of 0.25 eV. Each energy is a single point on 29 k-points, at a smearing of 0.15 eV, with a search for lower electronic states, extrapolated to no smearing. In those the program solves a few k-points and interpolates to the rest, which isn't its default, and the search's trials take a coarser mesh. The other cells' meshes are about as dense. The other methods are such single points on r²SCAN+rVV10's lowest structures, scaled to their own volume of NiAl: rev-vdW-DF2 (390 eV, lengths × 1.0083) and RPBE+D4 (390 eV, lengths × 0.9979). Neighbours are an element's atoms up to 1.25 times as far as its nearest. A segregation energy is a form's energy less that of the guest's lowest form in the perfect crystal, so a negative one means that the interface binds it. Whether the guest would dissolve or precipitate isn't tested.", "known_errors": "In our tests on 6 cases at interfaces, twice the area moved the lowest segregation energy by 0.04 eV on average (8% of the mean size, and at most 0.11 eV), and the change in the work of separation by 0.07 eV on average (8% of the mean size, and at most 0.18 eV). Harder searches on other potentials found a form over 0.05 eV lower, in the bulk or at the interface, in none of 20 random cases, and on the faces in 4 of 20. None of those tests had a compound wire or SiO2. ", "lab_check": "Too few measurements could be compared to pass or fail our segregation energies at interfaces. Against the only one, a loosely measured enthalpy at Al's interface with Al₂O₃, r²SCAN bound the guest too weakly, by 57% of the measured size.", "clean_interface": {"method": "r²SCAN+rVV10", "surface_cells_of_wire_and_partner": [9, 20], "angle_between_their_shortest_lattice_vectors_deg": 30.0, "wire_strain_percent": 0, "partner_principal_strains_percent": [0.8, -1.2], "wire_thickness_A": 13.7, "partner_thickness_A": 7.0, "wire_atoms_in_a_full_layer": 18, "wire_atoms_added_at_the_interface": 0, "wires_outer_layers": [{"atoms": 18, "spacing_from_the_partners_first_layer_A": 3.64}], "pairs_across_the_interface": {"Al-C": {"shortest_A": 3.58}, "Ni-C": {"shortest_A": 3.73}}, "work_of_separation_J_m2": 0.39, "work_of_parting_one_layer_within_the_wire_J_m2": 4.08, "found_by": "learned potentials' searches over translations and the number of the wire's formula units, with the lowest forms relaxed in r²SCAN+rVV10. The orientation and termination were chosen, and the interface was kept sharp."}, "in_the_perfect_crystal": [{"form": "in place of Ni", "r²SCAN+rVV10": {"site_without_the_guest": {"neighbours": "8 Al at a mean 2.47 Å and 6 Ni at a mean 2.86 Å", "Voronoi_volume_A3": 11.7}, "guest_to_neighbours_A": {"Al": [2.54, 2.54, 2.54, 2.54, 2.54, 2.54, 2.54, 2.55], "Ni": [2.82, 2.82, 2.82, 2.82, 2.82, 2.82]}, "guest_Voronoi_volume_A3": 12.3, "largest_move_of_the_host_A": 0.07, "guest_Bader_charge_e": -0.8, "guest_Hirshfeld_moment_muB": 3.11}, "rev-vdW-DF2": {"guest_Hirshfeld_moment_muB": 1.81}, "RPBE+D4": {"guest_Hirshfeld_moment_muB": 1.8}}], "at_the_interface": [{"form": "in place of Ni, 1.9 Å from the plane", "such_places_per_nm2": 0.96, "r²SCAN+rVV10": {"site_without_the_guest": {"neighbours": "6 Al at a mean 2.45 Å and 4 Ni at a mean 2.83 Å", "Voronoi_volume_A3": 15.5}, "guest_off_that_site_A": 0.43, "guest_to_neighbours_A": {"Al": [2.62, 2.62, 2.62, 2.62, 2.72, 2.72], "Ni": [2.81, 2.81, 3.09, 3.09], "C": [3.58, 3.58, 3.59, 3.62, 3.63, 3.66, 4.31, 4.31, 4.32, 4.38, 4.38, 4.44]}, "guest_Voronoi_volume_A3": 17.7, "largest_move_of_the_host_A": 0.13, "guest_Bader_charge_e": -0.01, "guest_Hirshfeld_moment_muB": 3.95, "segregation_energy_eV": -0.65}, "rev-vdW-DF2": {"guest_Hirshfeld_moment_muB": 3.52}, "RPBE+D4": {"guest_Hirshfeld_moment_muB": 3.52}}, {"form": "in place of Ni, 1.9 Å from the plane (the roomiest site)", "such_places_per_nm2": 1.92, "r²SCAN+rVV10": {"site_without_the_guest": {"neighbours": "6 Al at a mean 2.45 Å and 4 Ni at a mean 2.83 Å", "Voronoi_volume_A3": 15.5}, "guest_off_that_site_A": 0.44, "guest_to_neighbours_A": {"Al": [2.62, 2.62, 2.62, 2.62, 2.73, 2.73], "Ni": [2.81, 2.81, 3.1, 3.1], "C": [3.41, 3.42, 3.67, 3.68, 3.92, 3.93, 3.96, 4.0]}, "guest_Voronoi_volume_A3": 17.8, "largest_move_of_the_host_A": 0.14, "guest_Bader_charge_e": 0.0, "guest_Hirshfeld_moment_muB": 3.96, "segregation_energy_eV": -0.65}}, {"form": "in place of Ni, 1.9 Å from the plane", "such_places_per_nm2": 1.92, "r²SCAN+rVV10": {"site_without_the_guest": {"neighbours": "6 Al at a mean 2.45 Å and 4 Ni at a mean 2.83 Å", "Voronoi_volume_A3": 15.5}, "guest_off_that_site_A": 0.44, "guest_to_neighbours_A": {"Al": [2.62, 2.62, 2.62, 2.62, 2.73, 2.73], "Ni": [2.81, 2.81, 3.1, 3.1], "C": [3.38, 3.42, 3.66, 3.76, 3.89, 3.95, 3.98, 4.04]}, "guest_Voronoi_volume_A3": 17.8, "largest_move_of_the_host_A": 0.13, "guest_Bader_charge_e": 0.0, "guest_Hirshfeld_moment_muB": 3.96, "segregation_energy_eV": -0.64}}, {"form": "in place of Ni, 1.9 Å from the plane", "such_places_per_nm2": 0.96, "r²SCAN+rVV10": {"site_without_the_guest": {"neighbours": "6 Al at a mean 2.45 Å and 4 Ni at a mean 2.83 Å", "Voronoi_volume_A3": 15.5}, "guest_off_that_site_A": 0.44, "guest_to_neighbours_A": {"Al": [2.62, 2.62, 2.62, 2.62, 2.73, 2.73], "Ni": [2.81, 2.81, 3.1, 3.1], "C": [3.3, 3.57, 3.59, 3.63, 4.09, 4.09, 4.1, 4.12]}, "guest_Voronoi_volume_A3": 17.8, "largest_move_of_the_host_A": 0.13, "guest_Bader_charge_e": 0.0, "guest_Hirshfeld_moment_muB": 3.96, "segregation_energy_eV": -0.64}}, {"form": "in place of Ni, 1.9 Å from the plane", "such_places_per_nm2": 1.92, "r²SCAN+rVV10": {"site_without_the_guest": {"neighbours": "6 Al at a mean 2.45 Å and 4 Ni at a mean 2.83 Å", "Voronoi_volume_A3": 15.5}, "guest_off_that_site_A": 0.43, "guest_to_neighbours_A": {"Al": [2.62, 2.62, 2.62, 2.62, 2.72, 2.72], "Ni": [2.81, 2.81, 3.1, 3.1], "C": [3.4, 3.45, 3.66, 3.74, 3.91, 3.94, 3.94, 4.02]}, "guest_Voronoi_volume_A3": 17.8, "largest_move_of_the_host_A": 0.14, "guest_Bader_charge_e": -0.01, "guest_Hirshfeld_moment_muB": 3.96, "segregation_energy_eV": -0.64}}, {"form": "in place of Ni, 1.9 Å from the plane", "such_places_per_nm2": 0.96, "r²SCAN+rVV10": {"site_without_the_guest": {"neighbours": "6 Al at a mean 2.45 Å and 4 Ni at a mean 2.83 Å", "Voronoi_volume_A3": 15.4}, "guest_off_that_site_A": 0.44, "guest_to_neighbours_A": {"Al": [2.62, 2.62, 2.62, 2.62, 2.73, 2.73], "Ni": [2.81, 2.82, 3.1, 3.1], "C": [3.31, 3.58, 3.61, 3.62, 4.09, 4.09, 4.1, 4.11]}, "guest_Voronoi_volume_A3": 17.9, "largest_move_of_the_host_A": 0.13, "guest_Bader_charge_e": -0.01, "guest_Hirshfeld_moment_muB": 3.96, "segregation_energy_eV": -0.64}}, {"form": "in place of Ni, 3.9 Å from the plane (the tightest site)", "such_places_per_nm2": 1.92, "r²SCAN+rVV10": {"site_without_the_guest": {"neighbours": "8 Al at a mean 2.50 Å and 6 Ni at a mean 2.83 Å", "Voronoi_volume_A3": 11.8}, "guest_to_neighbours_A": {"Al": [2.56, 2.56, 2.56, 2.56, 2.61, 2.61, 2.62, 2.63], "Ni": [2.66, 2.66, 2.83, 2.83, 2.88, 2.88]}, "guest_Voronoi_volume_A3": 12.6, "largest_move_of_the_host_A": 0.17, "guest_Bader_charge_e": -0.31, "guest_Hirshfeld_moment_muB": 3.36, "segregation_energy_eV": -0.2}}], "lowest_form": {"segregation_energy_eV": {"r²SCAN+rVV10": -0.65, "rev-vdW-DF2": -0.14, "RPBE+D4": -0.29}, "agreement": "The methods agree on the sign. In r²SCAN+rVV10, rev-vdW-DF2 and RPBE+D4 the interface binds the guest. They span 0.51 eV, or 78% of the largest."}, "cohesion": {"method": "The cell is parted between its two materials by 13 Å of vacuum, with a dipole correction, and relaxed. The change in the work of separation is the guest's energy on the faces less that in its lowest form at the interface (Rice and Wang's measure), so a positive one strengthens it and a negative one embrittles it. This is ideal brittle parting, with no plasticity, and it matters only as far as the guest gathers there. r²SCAN+rVV10 relaxed 2 of the potential's forms on the faces. The two materials stay joined at the cell's second interface.", "lab_check": "This sort missed its lab check, of the sign of a guest's effect on adhesion. With the guest in the lowest form that counted on either face, r²SCAN (in some cases r²SCAN+rVV10) had the right sign in 12 of 13 cases where it lowers a measured adhesion, and in 6 of 11 where it raises one (3 of 11 before we found values on oxides' faces unsound, and stopped counting them). With the guest kept on the wire's face those were 9 of 13 and 9 of 11. Most of the measurements are loose, and a bare face can be far more reactive than a real one.", "with_the_guest_on_the_face_of_the_wire": {"form": "in place of Ni, 0.2 Å beyond the outermost plane of the face of NiAl", "r²SCAN+rVV10": {"site_without_the_guest": {"neighbours": "6 Al at a mean 2.45 Å and 4 Ni at a mean 2.83 Å"}, "guest_off_that_site_A": 0.4, "guest_to_neighbours_A": {"Al": [2.61, 2.61, 2.62, 2.62, 2.7, 2.7], "Ni": [2.8, 2.8, 3.06, 3.06]}, "largest_move_of_the_host_A": 0.15, "guest_Bader_charge_e": -0.05, "guest_Hirshfeld_moment_muB": 3.97, "change_in_work_function_eV": -0.06, "segregation_energy_eV": -0.64}, "rev-vdW-DF2": {"guest_Hirshfeld_moment_muB": 3.52}, "RPBE+D4": {"guest_Hirshfeld_moment_muB": 3.53}, "change_in_work_of_separation_eV_per_guest": {"r²SCAN+rVV10": 0.01, "rev-vdW-DF2": 0.01, "RPBE+D4": 0.03}, "at_this_coverage": {"r²SCAN+rVV10": {"J_m2": 0.0, "percent_of_the_clean_work": 0.4}}, "agreement": "In r²SCAN+rVV10, rev-vdW-DF2 and RPBE+D4 the value is within 0.05 eV of zero."}, "with_the_guest_on_the_face_of_the_other_material": "No form there counted, so there's no value, though that parting may be the easier one."}, "structure": {"about": "The lowest form at the interface, relaxed in r²SCAN+rVV10, in Å, from the guest outwards. The interface is normal to z.", "cell": [[8.573, 0.0, 0.0], [0.0, 12.123, 0.0], [-4.121, 0.0, 20.717]], "atoms": "Mn 0.00 0.00 0.00; Al 1.49 -2.14 -0.25; Al -1.49 2.13 -0.25; Al 1.49 2.14 -0.25; Al -1.49 -2.14 -0.25; Al 1.42 0.00 -2.32; Al -1.42 0.00 -2.32; Ni 2.78 0.00 -0.39; Ni -2.78 0.00 -0.39; Ni 0.00 -2.02 -2.34; Ni 0.00 2.02 -2.34; C 1.33 0.00 3.32; C 0.62 -1.21 3.32; C 0.62 1.22 3.32; C -0.81 -1.21 3.32; C -0.81 1.22 3.32; C -1.53 0.00 3.32; Ni 0.00 -4.06 -0.45; Ni 0.00 4.06 -0.45; Ni 2.86 -2.01 -2.37; Ni 2.86 2.01 -2.37; Ni -2.86 2.01 -2.37; Ni -2.86 -2.01 -2.37; C 2.76 0.00 3.31; C 1.33 -2.42 3.31; C 1.33 2.43 3.31; Ni 0.00 0.00 -4.34; C -1.53 -2.42 3.31; C -1.53 2.43 3.31; C -2.95 0.00 3.31; Al 4.29 -2.02 -0.26; Al 4.29 2.02 -0.26; Al 4.29 0.00 -2.30; Al 1.43 -4.05 -2.36; Al 1.43 4.05 -2.36; Al -1.43 4.05 -2.36; Al -1.43 -4.05 -2.36; C 2.76 -2.42 3.31; C 2.76 2.43 3.31; C 3.48 -1.21 3.31; C 0.61 -3.63 3.31; C 3.48 1.22 3.31; C 0.61 3.64 3.31; C -0.81 -3.63 3.31; C -0.81 3.64 3.31; Ni 2.90 -4.08 -0.46; Ni 2.90 4.08 -0.46; Ni -2.90 4.08 -0.46; Ni -2.90 -4.08 -0.46; Al 1.42 2.02 -4.37; Al 1.43 -2.02 -4.37; Al -1.43 2.02 -4.37; Al -1.43 -2.02 -4.37; C -2.95 -2.42 3.31; C -2.95 2.43 3.31; C -3.67 -1.21 3.31; C -3.67 1.22 3.31; Ni 2.86 0.00 -4.34; Ni -2.86 0.00 -4.34; Ni 0.00 4.04 -4.38; Ni 0.00 -4.04 -4.38; C 1.33 -4.84 3.30; C 3.48 -3.63 3.31; C 1.33 4.85 3.30; C 3.48 3.64 3.31; C -1.53 -4.84 3.30; C -1.53 4.85 3.30; C -3.67 -3.63 3.31; C -3.67 3.64 3.31; Al 1.43 -6.06 -0.28; Al -1.43 6.06 -0.27; Al 4.29 4.04 -2.38; Al 4.29 -4.04 -2.38; Al 4.29 2.02 -4.38; Al 4.29 -2.02 -4.38; C 2.76 -4.84 3.30; C 2.76 4.85 3.30; Ni 0.00 -6.06 -2.38; Al 1.43 0.00 -6.38; Al -1.43 0.00 -6.38; C -2.95 -4.84 3.30; C -2.95 4.85 3.30; Ni 2.85 4.04 -4.38; Ni 2.85 -4.04 -4.38; Ni -2.85 4.04 -4.38; Ni -2.85 -4.04 -4.38; C -0.06 0.00 6.64; Ni 0.00 2.02 -6.41; Ni 0.00 -2.02 -6.41; C 1.37 0.00 6.64; C -0.77 1.21 6.64; C -0.77 -1.21 6.64; C 0.62 -6.06 3.30; C -0.81 -6.06 3.30; C 2.09 1.21 6.64; C 2.09 -1.21 6.64; C -0.06 2.42 6.64; C -0.06 -2.43 6.64; C -2.20 1.21 6.64; C -2.20 -1.21 6.64; Ni 2.87 -6.06 -2.39; Ni -2.87 6.06 -2.39; C 1.37 2.42 6.64; C 1.37 -2.43 6.64; C -2.92 0.00 6.64; Ni 2.86 2.02 -6.41; Ni -2.86 2.02 -6.41; Ni 2.86 -2.02 -6.41; Ni -2.86 -2.02 -6.41; Al 4.29 -6.06 -0.24; C -0.77 3.64 6.64; C -0.77 -3.64 6.64; Al 1.43 6.06 -4.39; Al -1.43 -6.06 -4.39; C -2.92 2.42 6.64; C -2.92 -2.43 6.64; Al 4.29 0.00 -6.38; Al 1.43 4.04 -6.40; Al -1.43 -4.04 -6.40; Al -1.43 4.04 -6.40; Al 1.43 -4.04 -6.40; C 3.48 -6.06 3.30; C -3.67 -6.06 3.30; C 2.09 3.64 6.64; C 2.09 -3.64 6.64; C -2.20 3.64 6.64; C -2.20 -3.64 6.64; C -4.34 0.00 6.64; C -0.06 4.85 6.64; C -0.06 -4.85 6.64; C -4.34 2.42 6.64; C -4.34 -2.43 6.64; C 1.37 4.85 6.64; C 1.37 -4.85 6.64; Ni 0.00 0.00 -8.40; C -5.06 1.21 6.64; C -5.06 -1.21 6.64; Al 4.29 6.06 -4.40; Al 4.29 4.04 -6.40; Al 4.29 -4.04 -6.40; C -2.92 4.85 6.64; C -2.92 -4.85 6.64; Al 1.43 2.02 -8.43; Al 1.43 -2.02 -8.43; Al -1.43 2.02 -8.43; Al -1.43 -2.02 -8.43; Ni 0.00 6.06 -6.42; Ni 2.86 0.00 -8.40; C -0.77 6.06 6.64; C -5.06 3.64 6.64; C -5.06 -3.64 6.64; C 2.09 6.06 6.64; C -2.20 6.06 6.64; Ni 2.86 6.06 -6.42; Ni -2.86 6.06 -6.42; C -4.34 4.85 6.64; C -4.34 -4.85 6.64; Ni 0.00 4.04 -8.41; Ni 0.00 -4.04 -8.41; Al 4.29 2.02 -8.43; Al 4.29 -2.02 -8.43; Ni 2.86 4.04 -8.41; Ni 2.86 -4.04 -8.41; Ni 5.71 0.00 -8.40; Al 0.17 0.00 10.19; C -5.06 6.06 6.64; Al -1.43 6.06 -8.43; Al 1.43 6.06 -8.43; Ni 0.00 2.02 -10.34; Ni 0.00 -2.02 -10.34; Al -2.69 0.00 10.19; Ni 2.86 2.02 -10.34; Ni 2.86 -2.02 -10.34; Ni 5.71 4.04 -8.41; Ni 5.72 -4.04 -8.41; Al 0.17 4.04 10.20; Al 0.17 -4.04 10.20; Al 4.29 6.06 -8.43; Al -2.69 4.04 10.20; Al -2.69 -4.04 10.20; Al -5.55 0.00 10.20; Ni 0.00 6.06 -10.34; Ni 5.71 2.02 -10.34; Ni 5.71 -2.02 -10.34; Al -5.55 4.04 10.20; Al -5.55 -4.04 10.20; Ni 2.86 6.06 -10.34; Ni 5.72 6.06 -10.34"}, "run_times": ["r²SCAN+rVV10 stresses of the perfect crystal, for its lattice, in the DFT code (2 atoms): 11 s on 16 vCPUs (AMD EPYC).", "relaxations with the learned potential PET-OMAT, which propose the guest's sites, 3 runs (128 to 188 atoms): 46 to 465 s each on 16 vCPUs (AMD EPYC, Intel Xeon).", "r²SCAN+rVV10 relaxation, 7 runs (128 to 188 atoms): 196 to 1,517 s each on 8 vCPUs (AMD EPYC, Intel Xeon).", "r²SCAN+rVV10 single point, with a search for lower electronic states, in the DFT code, 3 runs (128 to 188 atoms): 189 to 492 s each on 16 vCPUs (AMD EPYC, Intel Xeon).", "rev-vdW-DF2 stresses of the perfect crystal, for its lattice, in the DFT code (2 atoms): 11 s on 16 vCPUs (AMD EPYC).", "rev-vdW-DF2 single point, with a search for lower electronic states, in the DFT code, 2 runs (128 atoms): 89 to 343 s each on 16 vCPUs (AMD EPYC, Intel Xeon).", "RPBE+D4 stresses of the perfect crystal, for its lattice, in the DFT code (2 atoms): 8 s on 16 vCPUs (AMD EPYC).", "RPBE+D4 single point, with a search for lower electronic states, in the DFT code, 2 runs (128 atoms): 98 to 231 s each on 16 vCPUs (AMD EPYC).", "r²SCAN+rVV10 relaxation, 8 runs (188 atoms): 365 to 834 s each on 16 vCPUs (AMD EPYC, Intel Xeon).", "r²SCAN+rVV10 single point, with a search for lower electronic states, in the DFT code, 7 runs (188 atoms): 262 to 651 s each on 32 vCPUs (AMD EPYC, Intel Xeon).", "rev-vdW-DF2 single point, with a search for lower electronic states, in the DFT code, 2 runs (188 atoms): 22 to 28 s each on one H100.", "rev-vdW-DF2 single point, with a search for lower electronic states, in the DFT code, 2 runs (188 atoms): 20 to 24 s each on one H200.", "RPBE+D4 single point, with a search for lower electronic states, in the DFT code, 2 runs (188 atoms): 29 to 38 s each on one H100.", "RPBE+D4 single point, with a search for lower electronic states, in the DFT code, 2 runs (188 atoms): 18 to 23 s each on one H200.", "r²SCAN+rVV10 relaxation, 2 runs (188 atoms): 25 to 36 s each on one H100.", "r²SCAN+rVV10 single point, with a search for lower electronic states, in the DFT code (188 atoms): 57 s on one H200.", "r²SCAN+rVV10 single point, with a search for lower electronic states, in the DFT code (188 atoms): 52 s on one H100."]}